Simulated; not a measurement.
{"formula": "BaFeCr2O8", "space_group": "P-1", "property": "relaxed structure and formation energy", "method": {"name": "r²SCAN+U (U = 2.5 eV on Fe and 1 eV on Cr)", "program": "dft", "known_error": "On oxides and halides with a U in our tests, it missed measured formation enthalpies by 0.03 eV per atom and volumes by 1% on average. Its competing phases and elements may have used one too. Put on one zero, their energies agreed within 0.13 meV per atom in nine of ten, but about one magnetic run in fifty ended in another state."}, "notes": ["A learned potential took the relaxation's first steps, and DFT finished it. No distortion of lower symmetry was looked for, except any that an order of spins or orbitals brings, so the crystal may be unstable against one.", "The hull is built from a list of measured and predicted phases of these elements, in the same method. Most of those were relaxed by a learned potential and then loosely by DFT, which in a few left the potential's cell as it was.", "The energies of the metals with a U, and of O₂, F₂ and Cl₂, each have a shift that is fitted to measured formation enthalpies.", "A label such as O1 counts that element's sites, in the structure's order.", "The formation energy is relative to bcc Ba, Fe's fitted energy, Cr's fitted energy and O₂'s fitted energy.", "Our list of phases has no other structure of this formula, so none was compared.", "Its gap is called direct or indirect in the zone of the magnetic cell, which is twice as large as the crystal's primitive cell and folds its bands.", "In our tests on oxides, the gap in r²SCAN with a U missed measured ones by 0.5 eV on average, and was about as often too wide as too narrow.", "r²SCAN+U can choose the wrong magnetic order, or give one to a crystal that really has none.", "With a U, an order of the d orbitals can distort a crystal far more than it really does."], "caution": "Some of these results are doubtful; see the notes after them.", "structure": {"cell": {"a": 5.348, "b": 5.36, "c": 7.268, "alpha": 89.33, "beta": 89.89, "gamma": 60.19}, "sites": [["Ba", "1a", 0, 0, 0], ["Fe", "1b", 0, 0, 0.5], ["Cr", "2i", 0.3316, 0.3373, 0.747], ["O", "2i", 0.1033, 0.2374, 0.6767], ["O", "2i", 0.2294, 0.6699, 0.6789], ["O", "2i", 0.3335, 0.3301, 0.9716], ["O", "2i", 0.3407, 0.8882, 0.3227]], "relaxed_in": "r²SCAN+U (U = 2.5 eV on Fe and 1 eV on Cr)", "before_relaxation": {"source": "a calculated one from the Alexandria database", "space_group": "P-3m1", "cell": {"a": 5.569, "c": 7.305}, "sites": [["Ba", "1a", 0, 0, 0], ["Fe", "1b", 0, 0, 0.5], ["Cr", "2d", "1/3", "2/3", 0.2485], ["O", "2d", "1/3", "2/3", 0.0221], ["O", "6i", 0.1687, 0.8313, 0.3188]]}}, "values": {"formation_energy_eV_per_atom": -2.08, "energy_above_hull_meV_per_atom": 56, "band_gap_eV": 1.07, "gap_is_direct": false, "least_direct_gap_eV": 1.11, "density_g_per_cm3": 3.91, "volume_Å3_per_atom": 15.06, "magnetic_order": "antiferromagnetic", "kind_of_order_is_decided_in_this_method": false, "net_moment_μB_per_formula_unit": 0.0, "dimensions_of_bonding": 3, "is_polar": false, "nearest_neighbours_Å": {"Cr–O": 1.63, "Fe–O": 2.03, "Ba–O": 2.83}, "neighbours": {"Ba": "12 O at 2.83 to 3.12 Å [distorted BaO₁₂ cuboctahedron]", "Fe": "6 O (2 at 2.03, 2 at 2.06 and 2 at 2.08 Å) [FeO₆ octahedron, angles 84 to 96°]", "Cr": "4 O (1 at 1.63, 2 at 1.64 and 1 at 1.65 Å) [CrO₄ tetrahedron]", "O1, O2 and O4": "1 Cr at 1.64 to 1.65 Å, 1 Fe at 2.03 to 2.08 Å (Cr–O–Fe 149 to 151°) and 1 Ba at 2.83 to 2.84 Å", "O3": "1 Cr at 1.63 Å and 3 Ba (1 at 3.08, 1 at 3.10 and 1 at 3.12 Å)"}, "shortest_distances_of_other_pairs_Å": {"Fe–Cr": 3.55, "Ba–Cr": 3.59, "Ba–Fe": 3.63}, "lowest_mixture_of_other_formulas": [{"formula": "BaCrO4", "space_group": "Pnma", "share_of_atoms": 0.5, "formation_energy_eV_per_atom": -2.51, "structure_is_from": "the Materials Project"}, {"formula": "Fe2Cr3O12", "space_group": "Pbcn", "share_of_atoms": 0.236, "formation_energy_eV_per_atom": -1.631, "structure_is_from": "the Materials Project"}, {"formula": "Fe2O3", "space_group": "R-3c", "share_of_atoms": 0.139, "formation_energy_eV_per_atom": -1.703, "structure_is_from": "the Materials Project"}, {"formula": "CrO2", "space_group": "P4_2/mnm", "share_of_atoms": 0.125, "formation_energy_eV_per_atom": -2.077, "structure_is_from": "the Materials Project"}], "energy_above_that_mixture_meV_per_atom": 56}, "notes_on_the_results": {"notes": ["The lowest orders lie so close that the rougher and the final runs rank them differently, so the kind of order isn't decided.", "The crystal's relaxation began in space group P-3m1 with 12 atoms in the primitive cell, and didn't keep that symmetry.", "Through its 12 O, Ba shares faces with 2 Fe, and edges with 6 Ba and 6 Cr. Through its 6 O, Fe shares faces with 2 Ba, and corners with 6 Cr. Through its 4 O, Cr shares edges with 3 Ba, and corners with 3 Fe.", "Occupations of the d shells' natural orbitals, out of 1 for each spin, with U = 1 eV on Cr and 2.5 eV on Fe: Fe, majority 0.99 × 3, 0.97 × 2 and minority 0.89, 0.13, 0.10, 0.04 × 2; Cr, 0.46, 0.45, 0.44, 0.43, 0.42 in both spins.", "The electrons with a U may settle in several states, and this is the lowest that a search found in this cell. The orbitals with a U have less symmetry than the starting structure, and the atoms were free to follow."]}, "run_times": {"relaxation_and_ground_state": ["The learned potential PET-OMat, first guess at the structure, which DFT may not use (12 atoms): 12 s on 4 vCPUs (AMD EPYC).", "r²SCAN+U single point (12 atoms, 72 k-points, spin-polarised): 29 s on 4 vCPUs (AMD EPYC).", "r²SCAN+U search for the lowest filling of the orbitals, 4 runs (spin-polarised, light settings): from 94 s (12 atoms, 18 k-points) to 2.4 min (24 atoms, 8 k-points) on 4 vCPUs (AMD EPYC), summing to 7.7 min.", "r²SCAN+U single point, 7 runs (12 atoms): from 11 s (96 k-points, light settings) to 27 s (64 k-points, spin-polarised) on 4 vCPUs (AMD EPYC), summing to 2.2 min.", "r²SCAN+U single point, 16 runs (spin-polarised): from 8 s (12 atoms, 128 k-points, light settings) to 92 s (48 atoms, 64 k-points) on 16 vCPUs (AMD EPYC), summing to 7.2 min.", "r²SCAN+U relaxation, 9 runs (spin-polarised): from 16 s (12 atoms, 96 k-points, 3 steps) to 4.0 min (48 atoms, 20 k-points, 19 steps) on 16 vCPUs (AMD EPYC), summing to 10 min.", "r²SCAN+U single point with band energies, 2 runs (24 atoms, 128 k-points, spin-polarised): 47 s (bands at 75 k-points) and 51 s (bands at 106 k-points) on 16 vCPUs (AMD EPYC).", "Together these used 5.8 vCPU-hours."]}}